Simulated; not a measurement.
{"formula": "Ag2CuBrCl2", "space_group": "Cmc2_1", "property": "Bader charges", "method": {"name": "r²SCAN+rVV10, with Bader's analysis of the density", "program": "our DFT code", "known_error": "In our tests on over 100 crystals, our DFT code's and VASP's mean charges of an element differed by 0.01 e in the median, and by about 0.3 e at most, in perchlorates, where our DFT code's match a calculation with all the electrons."}, "notes": ["A Bader charge is not an oxidation state: in a salt it's usually smaller, and in an alloy it also counts how the atoms share the space.", "Our own script averages the atoms' charges, and gives any maximum of the density on a bond between two like atoms of a non-metal or metalloid to those atoms.", "The remaining notes are on the crystal's structure and ground state.", "r²SCAN binds monovalent Cu in halides too weakly against divalent Cu and the metal, by 0.3 to 0.5 eV for each Cu atom in our tests against measurement. So it makes the real CuCl, CuBr and CuI unstable, and halides with less Cu too stable.", "r²SCAN+rVV10 puts Cu's and Ag's filled d levels too high, so such a compound's gap is typically 1 to 2 eV too narrow, and can close."], "caution": "The crystal's structure or ground state is in some doubt; see the notes after the results.", "structure": {"cell": {"a": 11.068, "b": 7.174, "c": 6.825}, "sites": [["Ag", "8b", 0.1308, 0.225, 0], ["Cu", "4a", 0, 0.2914, 0.3403], ["Br", "4a", 0, 0.3966, 0.7156], ["Cl", "8b", 0.1716, 0.1156, 0.3557]], "relaxed_in": "r²SCAN+rVV10", "starting_structure": "a calculated one from the Alexandria database"}, "values": {"mean_charges_e": {"Ag": 0.53, "Cu": 0.59, "Br": -0.47, "Cl": -0.59}, "mean_basin_volumes_Å3": {"Ag": 20.4, "Cu": 13.2, "Br": 29.0, "Cl": 26.3}}, "ground_state": {"method": "r²SCAN+rVV10", "program": "our DFT code", "energy_above_hull_meV_per_atom": 40, "magnetic_order": "none"}, "notes_on_the_results": {"notes": ["The remaining notes are on the crystal's structure and ground state.", "The crystal's relaxation moved far from the starting structure."]}, "run_times": {"this_property": ["Our DFT code, r²SCAN+rVV10 single point with Bader charges (12 atoms, 160 k-points): 63 s on 4 vCPUs (Intel Xeon)."]}}